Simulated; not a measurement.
{"formula": "YScO3", "space_group": "P6_3/mmc", "property": "phonon spectrum", "method": {"name": "harmonic phonons by finite displacements in r²SCAN", "program": "Our DFT code for the forces and phonopy 4.13 for the interpolation, with our own scripts for the force constants and sums", "known_error": "In our tests of r²SCAN, 11 of 136 crystals with a measured structure had an imaginary mode, and in 7 crystals whose lowest mode was at 20i to 73i cm⁻¹, VASP's lay within 9 cm⁻¹ of it."}, "notes": ["The force constants are from frozen waves at 8 distinct wavevectors, on a superlattice that is at least 14 Å across.", "The LO–TO splitting is from Born charges and ε∞ found by perturbation theory in our DFT code with r²SCAN.", "The optical frequencies at Γ are without the shift of the longitudinal modes.", "The zone's boundary is listed only where a wave doubles the cell.", "The dispersion's lines are in the reciprocal axes of the conventional cell, and run from Γ up to the wave that doubles the primitive cell. A point with * is interpolated, which is least sure for the lowest branches, and can make a real mode imaginary. At ζ = 0 the longitudinal modes have their shift for that direction. A mode with * that lies below the lowest calculated one may be the interpolation's own error.", "A negative frequency is an imaginary one.", "Wavevectors q are in the reciprocal axes of the conventional cell.", "The remaining notes are on the crystal's structure and ground state.", "The gap in r²SCAN is typically 20 to 30% too narrow, by our tests."], "caution": "Some of these results are doubtful; see the notes after them.", "values": {"has_imaginary_modes": true, "most_imaginary_frequency_cm-1": -88, "most_imaginary_at": "q = (1/4, 1/4, 0)", "highest_frequency_cm-1": 696, "optical_frequencies_at_gamma_cm-1": [92, 92, 117, 117, 121, 139, 139, 159, 169, 313, 313, 319, 319, 389, 400, 400, 408, 408, 422, 458, 499, 499, 501, 501, 635, 641, 694], "highest_longitudinal_frequency_at_gamma_cm-1": 696, "frequencies_at_zone_boundary_cm-1": {"M": [-80, 102, 140, 158, 183, 195, 197, 201, 227, 273, 301, 321, 344, 348, 352, 367, 370, 370, 388, 407, 442, 448, 461, 461, 492, 505, 521, 546, 627, 628], "L": [32, 32, 148, 148, 192, 192, 209, 209, 233, 233, 331, 331, 343, 343, 350, 350, 369, 369, 398, 398, 451, 451, 461, 461, 492, 492, 537, 537, 628, 628], "A": [57, 57, 57, 57, 94, 94, 132, 132, 132, 132, 197, 197, 316, 316, 316, 316, 404, 404, 404, 404, 432, 432, 500, 500, 500, 500, 638, 638, 695, 695]}, "dispersion_cm-1": {"(ζ, 0, 0)": {"ζ = 0": [0, 0, 0, 92, 92, 117, 117, 121, 139, 139, 159, 169, 313, 319, 319, 389, 400, 400, 408, 408, 422, 424, 458, 499, 501, 501, 635, 641, 677, 694], "ζ = 1/4": [33, 96, 113, 129, 131, 151, 164, 169, 191, 214, 258, 270, 319, 326, 335, 349, 368, 383, 386, 396, 433, 440, 467, 476, 480, 483, 592, 625, 662, 667], "ζ = 1/2": [-80, 102, 140, 158, 183, 195, 197, 201, 227, 273, 301, 321, 344, 348, 352, 367, 370, 370, 388, 407, 442, 448, 461, 461, 492, 505, 521, 546, 627, 628]}, "(ζ, ζ, 0)": {"ζ = 0": [0, 0, 0, 92, 92, 117, 117, 121, 139, 139, 159, 169, 313, 319, 319, 389, 400, 400, 408, 408, 422, 424, 458, 499, 501, 501, 635, 641, 677, 694], "ζ = 1/3*": [-106, 91, 196, 196, 219, 234, 234, 238, 270, 270, 300, 300, 302, 353, 353, 359, 382, 382, 391, 402, 440, 440, 474, 474, 488, 488, 512, 512, 620, 620], "ζ = 1/2": [-80, 102, 140, 158, 183, 195, 197, 201, 227, 273, 301, 321, 344, 348, 352, 367, 370, 370, 388, 407, 442, 448, 461, 461, 492, 505, 521, 546, 627, 628]}, "(0, 0, ζ)": {"ζ = 0": [0, 0, 0, 92, 92, 117, 117, 139, 139, 159, 169, 205, 313, 313, 319, 319, 400, 400, 408, 408, 422, 441, 499, 499, 501, 501, 635, 641, 694, 696], "ζ = 1/4*": [30, 30, 49, 80, 80, 123, 123, 133, 137, 137, 185, 203, 314, 314, 318, 318, 401, 401, 407, 407, 425, 439, 499, 499, 500, 500, 636, 640, 694, 696], "ζ = 1/2": [57, 57, 57, 57, 94, 94, 132, 132, 132, 132, 197, 197, 316, 316, 316, 316, 404, 404, 404, 404, 432, 432, 500, 500, 500, 500, 638, 638, 695, 695]}}, "density_of_states": {"bin_width_cm-1": 40, "percent_of_modes": [1, 2, 4, 7, 9, 8, 4, 5, 12, 13, 3, 13, 5, 3, 2, 4, 4, 0], "percent_imaginary": 2.0}, "mean_frequency_cm-1": null, "zero_point_energy_meV_per_atom": null, "vibrational_entropy_J_per_K_mol_atoms": null, "isochoric_heat_capacity_J_per_K_mol_atoms": null}, "structure": {"cell": {"a": 3.566, "c": 12.27}, "sites": [["Y", "2a", 0, 0, 0], ["Sc", "2c", "1/3", "2/3", 0.25], ["O", "2b", 0, 0, 0.25], ["O", "4f", "1/3", "2/3", 0.0825]], "relaxed_in": "r²SCAN", "starting_structure": "a calculated one from the Materials Project"}, "ground_state": {"method": "r²SCAN", "program": "our DFT code", "energy_above_hull_meV_per_atom": 37, "magnetic_order": "none"}, "notes_on_the_results": {"notes": ["There are imaginary modes at 2 of the 8 wavevectors that were calculated. The lowest calculated mode is 88i cm⁻¹ at q = (1/4, 1/4, 0). It has 68% of its kinetic energy on Y and 31% on O, and moves the atoms mostly along c. O moves furthest. So the crystal would distort at 0 K, unless zero-point motion prevents it. Heat can make such a structure stable, which harmonic phonons can't show.", "The sums over the modes don't count as values, since they need every mode to be real. With every imaginary mode, which is 2.0% of all, taken as a real one of the same size, the sums over the zone give a mean frequency of 343 cm⁻¹, a zero-point energy of 63.8 meV per atom, and at 298 K an entropy of 19.2 and a heat capacity of 19.5 J/(K·mol of atoms). The lowest gap in the spectrum runs from 408 to 422 cm⁻¹.", "The remaining notes are on the crystal's structure and ground state.", "Another structure of this formula, one from the Materials Project in space group Pnma, lies 21 meV per atom below the crystal."]}, "run_times": {"this_property": ["Our DFT code, r²SCAN single point, 23 runs: from 10 s (10 atoms, 96 k-points) to 34 s (20 atoms, 48 k-points) on 4 vCPUs (AMD EPYC), summing to 9.3 min.", "Our DFT code, r²SCAN single point, 19 runs (40 atoms, 24 k-points): 11 to 30 s each on 16 vCPUs (AMD EPYC), summing to 6.6 min.", "Our DFT code, r²SCAN DFPT permittivity and Born charges with their ground state (10 atoms, 98 k-points, further k-points of its own for the field's response): 26 s on 4 vCPUs (AMD EPYC).", "phonopy, phonon spectrum and thermal properties from given force constants (10 atoms): 3 s on 4 vCPUs (Intel Xeon).", "phonopy, phonon density of states from given force constants (10 atoms): 2 s on 4 vCPUs (Intel Xeon).", "phonopy, phonon dispersion from given force constants (10 atoms): 2 s on 4 vCPUs (Intel Xeon).", "Together these used 2.4 vCPU-hours."]}}